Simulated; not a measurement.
{"formula": "NbRuRhPt", "space_group": "Pmmm", "property": "Bader charges", "method": {"name": "r²SCAN, with Bader's analysis of the density", "program": "our DFT code", "known_error": "In our tests on over 100 crystals, our DFT code's and VASP's mean charges of an element differed by 0.01 e in the median, and by about 0.3 e at most, in perchlorates, where our DFT code's match a calculation with all the electrons."}, "notes": ["A Bader charge is not an oxidation state: in a salt it's usually smaller, and in an alloy it also counts how the atoms share the space.", "Our own script averages the atoms' charges, and gives any maximum of the density on a bond between two like atoms of a non-metal or metalloid to those atoms.", "Electrons between the atoms, as in an electride, count as an atom's unless the density has a maximum there.", "The values leave out spin–orbit coupling."], "values": {"mean_charges_e": {"Nb": 1.52, "Ru": -0.23, "Rh": -0.41, "Pt": -0.89}, "mean_basin_volumes_Å3": {"Nb": 11.8, "Ru": 14.9, "Rh": 15.0, "Pt": 17.4}}, "structure": {"cell": {"a": 3.815, "b": 3.884, "c": 3.986}, "sites": [["Nb", "1a", 0, 0, 0], ["Ru", "1f", 0.5, 0.5, 0], ["Rh", "1d", 0.5, 0, 0.5], ["Pt", "1g", 0, 0.5, 0.5]], "relaxed_in": "r²SCAN", "starting_structure": "a calculated one from the Alexandria database"}, "ground_state": {"method": "r²SCAN", "program": "our DFT code", "energy_above_hull_meV_per_atom": 0, "magnetic_order": "none"}, "run_times": {"this_property": ["Our DFT code, r²SCAN single point with Bader charges (4 atoms, 3,456 k-points): 34 s on 4 vCPUs (AMD EPYC)."]}}